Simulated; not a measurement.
{"material": "amorphous Hf₀.₈Y₀.₂O₁.₃₈N₀.₃₅ on 4H-SiC", "family": "amorphous insulators on GaN and silicon carbide", "design": {"channel": "4H-SiC", "host": "Hf", "guest": "Y", "share": 0.2, "nitrogen": 0.2}, "what": "one cell of amorphous Hf₀.₈Y₀.₂O₁.₃₈N₀.₃₅", "formula": "Hf30Y7N13O51", "method": "Quenched from the melt with the learned potential PET-MAD, which also gave the vibrations, and relaxed with its cell in r²SCAN (our DFT code). The gap with vibrations is from one snapshot, so its difference from the gap at rest is noisy. A gap is at Γ. It passes over one filled level for every 20 anions, and up to as many empty ones that are spread over fewer than ten atoms. The optical permittivity is from r²SCAN in VASP.", "check_against_measurements": {"summary": "Barriers for holes were compared with 18 photoemission values from three groups, mostly of simple oxides on GaN. A change of insulator within one group's values was 0.63 eV off, against 1.03 eV for predicting no change, but among the metal oxides alone it was hardly better than predicting no change. Barriers for electrons failed the same check (1.6 eV off, no better than no change), and oxynitrides, the interface's own dipole and the other properties are unchecked.", "properties": {"barrier for holes": {"bar": "missed, with an error in a change of 0.63 eV, where 0.5 was allowed and predicting no change gives 1.03", "least_change_taken_as_resolved": "0.65 eV"}}, "failed": {"barrier for electrons": "an error in a change of 1.63 eV, against a bar of 0.50 and 1.60 for predicting no change"}}, "known_limit": "Against 12 measured cases on GaN and SiC, ten of this method's conduction edges were within about 0.8 eV, as often high as low. MgO's was about 3 eV too low, and that of an oxide of Al and Ti 1.5 eV too high. So a change in the barrier for electrons between insulators was no better than predicting none.", "caveats": ["By our own rule, a cell is partly crystallised if its cations' strongest Bragg peak is over half a perfect crystal's. Glassy ones have 0.15 to 0.4 of it, and some lie between.", "The hybrid's gaps of these glasses can miss those of real films by about 2 eV either way. Silica's is 9.9 eV against a measured 8.9 (Afanas'ev and Stesmans, 2000), and MgO's barriers on GaN are 2.3 eV for holes and 0.1 for electrons, against a measured 1.2 and 2.8 (Supardan and colleagues, 2019)."], "quench_ps": 13.8, "partly_crystallised": false, "density_g_cm3": 8.312, "optical_permittivity_zz": 4.531, "gap_ev": {"r2scan": 3.355, "hse06": 4.177, "dielectric_dependent_pbe0": 4.686, "dielectric_dependent_pbe0_with_vibrations": 4.716}, "cations": {"Hf": {"anions_around": 6.133, "median_bond_angstrom": 2.127}, "Y": {"anions_around": 6.714, "median_bond_angstrom": 2.351}}, "largest_force_left_ev_angstrom": 0.043, "structure_from_learned_potential": {"lattice_angstrom": [[11.277, 0.0, 0.0], [0.0, 11.277, 0.0], [0.0, 0.0, 11.277]], "sites_fractional": [["O", 0.1748, 0.9344, 0.9826], ["O", 0.6059, 0.1881, 0.3218], ["O", 0.3591, 0.0838, 0.9277], ["N", 0.9139, 0.254, 0.7765], ["Hf", 0.6681, 0.4446, 0.1016], ["Hf", 0.1852, 0.8583, 0.2855], ["N", 0.1845, 0.2879, 0.7998], ["Hf", 0.1323, 0.4649, 0.7283], ["O", 0.7197, 0.6211, 0.686], ["O", 0.8255, 0.3146, 0.4815], ["Hf", 0.063, 0.1842, 0.6996], ["O", 0.1545, 0.1625, 0.0578], ["Y", 0.35, 0.5366, 0.4856], ["O", 0.9592, 0.8135, 0.5053], ["N", 0.4937, 0.5629, 0.7775], ["Hf", 0.2884, 0.0451, 0.0961], ["Hf", 0.2716, 0.9625, 0.8153], ["Hf", 0.0101, 0.0937, 0.159], ["N", 0.4284, 0.7119, 0.5856], ["Hf", 0.8078, 0.8963, 0.122], ["O", 0.7372, 0.0711, 0.7771], ["Y", 0.1196, 0.1284, 0.4187], ["Y", 0.965, 0.6116, 0.0133], ["Hf", 0.1246, 0.3212, 0.9771], ["O", 0.5815, 0.5651, 0.9957], ["O", 0.1777, 0.9375, 0.4617], ["O", 0.955, 0.8181, 0.7386], ["O", 0.3526, 0.6141, 0.0669], ["N", 0.9996, 0.9368, 0.2731], ["N", 0.9772, 0.216, 0.2959], ["Y", 0.7687, 0.2049, 0.6389], ["N", 0.6213, 0.8218, 0.832], ["N", 0.3213, 0.8741, 0.1536], ["Hf", 0.7909, 0.1962, 0.3397], ["N", 0.4581, 0.3142, 0.8273], ["O", 0.9935, 0.0693, 0.559], ["O", 0.7674, 0.3322, 0.2172], ["O", 0.6169, 0.5491, 0.2351], ["O", 0.6131, 0.7188, 0.3865], ["N", 0.7861, 0.0465, 0.2316], ["Y", 0.4855, 0.7919, 0.2521], ["Hf", 0.2519, 0.762, 0.0253], ["Hf", 0.4891, 0.2063, 0.9746], ["Hf", 0.071, 0.9109, 0.6169], ["O", 0.3425, 0.7983, 0.8716], ["O", 0.322, 0.7708, 0.369], ["O", 0.809, 0.7906, 0.2744], ["Hf", 0.5952, 0.0594, 0.1939], ["O", 0.2929, 0.4756, 0.3175], ["Hf", 0.7543, 0.6249, 0.3087], ["Hf", 0.6651, 0.9272, 0.7052], ["O", 0.7371, 0.8169, 0.5804], ["O", 0.2147, 0.5861, 0.6241], ["O", 0.5349, 0.9566, 0.5876], ["O", 0.4352, 0.134, 0.1387], ["O", 0.2778, 0.392, 0.0386], ["O", 0.5483, 0.5056, 0.5225], ["O", 0.1546, 0.6961, 0.1782], ["Hf", 0.8709, 0.7025, 0.6269], ["Hf", 0.423, 0.4785, 0.9359], ["O", 0.0256, 0.4599, 0.8803], ["O", 0.067, 0.3576, 0.5914], ["O", 0.8151, 0.5884, 0.8931], ["Hf", 0.0077, 0.8892, 0.9072], ["O", 0.7134, 0.3821, 0.7061], ["O", 0.6253, 0.8886, 0.1339], ["Y", 0.3606, 0.8855, 0.5305], ["O", 0.9608, 0.2633, 0.0573], ["Hf", 0.333, 0.2316, 0.7021], ["Y", 0.8172, 0.1671, 0.9386], ["O", 0.5629, 0.2233, 0.5925], ["O", 0.5072, 0.9717, 0.3386], ["O", 0.2672, 0.5344, 0.841], ["O", 0.6386, 0.1292, 0.0218], ["O", 0.0739, 0.46, 0.1083], ["Hf", 0.8635, 0.9234, 0.3886], ["O", 0.8233, 0.5925, 0.472], ["N", 0.7517, 0.0662, 0.479], ["Hf", 0.8466, 0.4269, 0.8153], ["O", 0.0993, 0.7295, 0.9326], ["Hf", 0.3371, 0.6723, 0.737], ["O", 0.2099, 0.1806, 0.5763], ["O", 0.8857, 0.7862, 0.0065], ["O", 0.5151, 0.3595, 0.0626], ["O", 0.1923, 0.0522, 0.2504], ["O", 0.8411, 0.5433, 0.1618], ["Hf", 0.5754, 0.0893, 0.4727], ["Hf", 0.5978, 0.6728, 0.5566], ["Hf", 0.2337, 0.523, 0.1683], ["Hf", 0.9426, 0.3767, 0.2058], ["O", 0.003, 0.4695, 0.3468], ["Hf", 0.5381, 0.4051, 0.6754], ["O", 0.3582, 0.0521, 0.6945], ["O", 0.3639, 0.3795, 0.6069], ["N", 0.0949, 0.0133, 0.7746], ["O", 0.761, 0.3639, 0.9581], ["O", 0.2308, 0.8372, 0.6763], ["Hf", 0.9382, 0.4437, 0.5026], ["O", 0.9559, 0.5402, 0.6683], ["Hf", 0.6465, 0.6515, 0.8509], ["N", 0.9194, 0.0124, 0.0156]]}, "structure_after_r2scan": {"lattice_angstrom": [[11.087, 0.405, -0.009], [0.405, 10.94, -0.247], [-0.009, -0.247, 11.51]], "sites_fractional": [["O", 0.1778, 0.9386, 0.9861], ["O", 0.5967, 0.2077, 0.3301], ["O", 0.3479, 0.0896, 0.945], ["N", 0.9307, 0.242, 0.7841], ["Hf", 0.6686, 0.4824, 0.0925], ["Hf", 0.1938, 0.8556, 0.2813], ["N", 0.2008, 0.271, 0.7948], ["Hf", 0.1561, 0.4504, 0.7124], ["O", 0.7072, 0.523, 0.6865], ["O", 0.8081, 0.3144, 0.5058], ["Hf", 0.0793, 0.1717, 0.7048], ["O", 0.1441, 0.1726, 0.0707], ["Y", 0.348, 0.5173, 0.4797], ["O", 0.9385, 0.8041, 0.5298], ["N", 0.4933, 0.567, 0.7677], ["Hf", 0.2877, 0.0525, 0.1098], ["Hf", 0.2847, 0.9605, 0.8293], ["Hf", 0.9984, 0.1134, 0.1648], ["N", 0.4262, 0.6939, 0.5703], ["Hf", 0.83, 0.9093, 0.1378], ["O", 0.7363, 0.0454, 0.7756], ["Y", 0.1203, 0.1355, 0.4333], ["Y", 0.9513, 0.6092, 0.9899], ["Hf", 0.1198, 0.3165, 0.9646], ["O", 0.5858, 0.5934, 0.9781], ["O", 0.1568, 0.9142, 0.4575], ["O", 0.9764, 0.8034, 0.7449], ["O", 0.3546, 0.6018, 0.0589], ["N", 0.99, 0.9443, 0.2605], ["N", 0.9735, 0.2514, 0.3122], ["Y", 0.8004, 0.1579, 0.6395], ["N", 0.5659, 0.836, 0.8574], ["N", 0.3298, 0.8737, 0.1512], ["Hf", 0.778, 0.2243, 0.3379], ["N", 0.4623, 0.3182, 0.825], ["O", 0.99, 0.0589, 0.5659], ["O", 0.7551, 0.38, 0.2352], ["O", 0.6237, 0.6147, 0.2126], ["O", 0.622, 0.7155, 0.4047], ["N", 0.788, 0.0983, 0.2012], ["Y", 0.5096, 0.7955, 0.2451], ["Hf", 0.2549, 0.7602, 0.0273], ["Hf", 0.4576, 0.2319, 0.9849], ["Hf", 0.0761, 0.8926, 0.6255], ["O", 0.3287, 0.7841, 0.87], ["O", 0.3422, 0.777, 0.3563], ["O", 0.815, 0.8003, 0.2959], ["Hf", 0.5976, 0.0839, 0.1851], ["O", 0.2859, 0.4669, 0.3085], ["Hf", 0.7733, 0.6308, 0.3184], ["Hf", 0.5995, 0.9423, 0.7353], ["O", 0.6974, 0.7654, 0.6659], ["O", 0.2018, 0.593, 0.6134], ["O", 0.546, 0.9434, 0.5598], ["O", 0.4235, 0.1561, 0.1489], ["O", 0.2863, 0.3706, 0.0207], ["O", 0.5422, 0.4693, 0.5188], ["O", 0.1669, 0.6957, 0.183], ["Hf", 0.8682, 0.6854, 0.6566], ["Hf", 0.4289, 0.4927, 0.9176], ["O", 0.0302, 0.4548, 0.8638], ["O", 0.074, 0.3129, 0.5628], ["O", 0.8336, 0.6277, 0.8295], ["Hf", 0.012, 0.8922, 0.9113], ["O", 0.7104, 0.3064, 0.7476], ["O", 0.6456, 0.9065, 0.1433], ["Y", 0.366, 0.8808, 0.5188], ["O", 0.9413, 0.2754, 0.0606], ["Hf", 0.3626, 0.2161, 0.6925], ["Y", 0.8032, 0.1766, 0.9381], ["O", 0.5324, 0.2142, 0.5955], ["O", 0.5093, 0.9882, 0.3262], ["O", 0.2653, 0.5354, 0.8267], ["O", 0.619, 0.1484, 0.0144], ["O", 0.0773, 0.4622, 0.101], ["Hf", 0.8893, 0.9239, 0.4061], ["O", 0.8046, 0.5913, 0.4965], ["N", 0.7598, 0.0622, 0.4573], ["Hf", 0.843, 0.4255, 0.7906], ["O", 0.0965, 0.725, 0.9521], ["Hf", 0.3311, 0.6711, 0.7193], ["O", 0.2493, 0.1212, 0.5801], ["O", 0.8772, 0.7968, 0.0042], ["O", 0.5219, 0.3898, 0.0567], ["O", 0.1866, 0.0573, 0.2619], ["O", 0.8421, 0.5652, 0.1453], ["Hf", 0.5767, 0.0845, 0.4612], ["Hf", 0.6039, 0.6378, 0.5536], ["Hf", 0.241, 0.5127, 0.1573], ["Hf", 0.9366, 0.3992, 0.2001], ["O", 0.9519, 0.5156, 0.3437], ["Hf", 0.5647, 0.3941, 0.6808], ["O", 0.4198, 0.033, 0.737], ["O", 0.3232, 0.3799, 0.6163], ["N", 0.1025, 0.0027, 0.7786], ["O", 0.7808, 0.4192, 0.9517], ["O", 0.2516, 0.8459, 0.6707], ["Hf", 0.9363, 0.4247, 0.491], ["O", 0.9663, 0.5125, 0.6523], ["Hf", 0.6372, 0.6698, 0.8346], ["N", 0.923, 0.0232, 0.0174]]}, "run_times": ["r²SCAN and HSE06 on the channel's crystal in our DFT code (8 atoms): 8 s on 16 vCPUs (Intel Xeon).", "melt, quench and vibrations of the glass with PET-MAD, 6 runs (101 atoms): 1,137 to 1,659 s each on 4 vCPUs (AMD EPYC, Intel Xeon).", "r²SCAN relaxation of the glass in our DFT code, 6 runs (101 atoms): 248 to 1,466 s each on 16 vCPUs (Intel Xeon).", "levels of the glass in our DFT code, once with HSE06 and twice with dielectric-dependent PBE0, 6 runs (101 atoms): 626 to 1,851 s each on 16 vCPUs (Intel Xeon).", "melt and quench of the insulator on the channel with PET-MAD, 10 runs (274 atoms): 930 to 1,544 s each on 16 vCPUs (AMD EPYC, Intel Xeon).", "r²SCAN relaxation of the stack in our DFT code, 10 runs (370 atoms): 264 to 999 s each on 16 vCPUs (Intel Xeon)."]}